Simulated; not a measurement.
{"formula": "LiV2(PO4)(P2O7)", "space_group": "C2", "property": "relaxed structure and formation energy", "method": {"name": "r²SCAN+U (U = 1 eV on V)", "program": "dft", "known_error": "On oxides and halides with a U in our tests, it missed measured formation enthalpies by 0.03 eV per atom and volumes by 1% on average. Its competing phases and elements may have used any of our builds. Put on one zero, their energies agreed within 0.13 meV per atom in nine of ten, but about one magnetic run in fifty ended in another state."}, "notes": ["The hull is built from a list of measured and predicted phases of these elements, in the same method. Most of those were relaxed by a learned potential and then loosely by DFT, which in a few left the potential's cell as it was.", "The energies of the metals with a U, and of O₂, F₂ and Cl₂, each have a shift that is fitted to measured formation enthalpies.", "A label such as V1 counts that element's sites, in the structure's order.", "The formation energy is relative to bcc Li, V's fitted energy, black P (measured enthalpies usually start from red P or else from white P, which lies higher) and O₂'s fitted energy.", "In our tests on oxides, the gap in r²SCAN with a U missed measured ones by 0.5 eV on average, and was about as often too wide as too narrow.", "r²SCAN+U can choose the wrong magnetic order, or give one to a crystal that really has none."], "caution": "Some of these results are doubtful; see the notes after them.", "structure": {"cell": {"a": 11.456, "b": 8.597, "c": 8.774, "beta": 114.49}, "sites": [["Li", "4c", 0.2451, 0.0075, 0.3337], ["V", "4c", 0.1239, 0.472, 0.2873], ["V", "4c", 0.1227, 0.996, 0.7947], ["P", "2a", 0, 0.1915, 0], ["P", "2b", 0, 0.2762, 0.5], ["P", "4c", 0.1117, 0.6726, 0.9628], ["P", "4c", 0.1164, 0.7958, 0.4695], ["O", "2a", 0, 0.7513, 0], ["O", "2b", 0, 0.7242, 0.5], ["O", "4c", 0.0524, 0.5657, 0.8132], ["O", "4c", 0.0685, 0.9012, 0.3175], ["O", "4c", 0.066, 0.1764, 0.6553], ["O", "4c", 0.0712, 0.2878, 0.1577], ["O", "4c", 0.1015, 0.0877, 0.9793], ["O", "4c", 0.1041, 0.382, 0.4837], ["O", "4c", 0.1863, 0.8049, 0.9348], ["O", "4c", 0.192, 0.655, 0.459], ["O", "4c", 0.1887, 0.5798, 0.1249], ["O", "4c", 0.1893, 0.8921, 0.629]], "relaxed_in": "r²SCAN+U (U = 1 eV on V)", "before_relaxation": {"source": "a calculated one from the Materials Project", "space_group": "C2", "cell": {"a": 11.687, "b": 8.701, "c": 8.82, "beta": 114.62}, "sites": [["Li", "4c", 0.2491, 0, 0.2607], ["V", "4c", 0.1239, 0.4732, 0.2915], ["V", "4c", 0.1241, 0.9961, 0.7925], ["P", "2a", 0, 0.1909, 0], ["P", "2b", 0, 0.2778, 0.5], ["P", "4c", 0.112, 0.6709, 0.9642], ["P", "4c", 0.1125, 0.7989, 0.4647], ["O", "2a", 0, 0.7465, 0], ["O", "2b", 0, 0.724, 0.5], ["O", "4c", 0.0582, 0.5638, 0.814], ["O", "4c", 0.0599, 0.9055, 0.3145], ["O", "4c", 0.0693, 0.1802, 0.6565], ["O", "4c", 0.0702, 0.2874, 0.1575], ["O", "4c", 0.1031, 0.086, 0.9848], ["O", "4c", 0.1027, 0.3833, 0.4841], ["O", "4c", 0.1863, 0.8055, 0.9421], ["O", "4c", 0.187, 0.662, 0.4468], ["O", "4c", 0.1881, 0.5785, 0.1264], ["O", "4c", 0.1885, 0.891, 0.6269]]}}, "values": {"formation_energy_eV_per_atom": -2.541, "energy_above_hull_meV_per_atom": 41, "band_gap_eV": 1.39, "gap_is_direct": true, "least_direct_gap_eV": 1.39, "density_g_per_cm3": 3.19, "volume_Å3_per_atom": 11.57, "magnetic_order": "ferromagnetic", "kind_of_order_is_decided_in_this_method": false, "net_moment_μB_per_formula_unit": 4.0, "dimensions_of_bonding": 3, "is_polar": true, "nearest_neighbours_Å": {"P–O": 1.5, "V–O": 1.9, "Li–O": 2.09}, "neighbours": {"Li": "3 O (1 at 2.09, 1 at 2.10 and 1 at 2.17 Å) [LiO₃, with angles of 77, 106 and 107°]", "V1 and V2": "6 O at 1.90 to 2.16 Å [VO₆ octahedron, uneven bonds, angles 76 to 97°]", "P1, P2, P3 and P4": "4 O at 1.50 to 1.60 Å", "O1 and O2": "2 P at 1.59 to 1.60 Å (130 to 134° apart)", "O3, O5, O6, O7 and O9": "1 P at 1.50 to 1.54 Å and 1 V at 1.90 to 2.01 Å (P–O–V 129 to 160°)", "O4, O8 and O10": "1 P at 1.51 to 1.55 Å, 1 V at 1.99 to 2.16 Å and 1 Li at 2.09 to 2.17 Å", "O11 and O12": "1 P at 1.54 to 1.55 Å and 2 V at 2.07 to 2.10 Å"}, "shortest_distances_of_other_pairs_Å": {"Li–V": 3.04, "V–V": 3.27}, "lowest_mixture_of_other_formulas": [{"formula": "LiVP2O7", "space_group": "P2_1", "share_of_atoms": 0.647, "formation_energy_eV_per_atom": -2.587, "structure_is_from": "the Materials Project"}, {"formula": "VPO4", "space_group": "Cmcm", "share_of_atoms": 0.353, "formation_energy_eV_per_atom": -2.574, "structure_is_from": "the Materials Project"}], "energy_above_that_mixture_meV_per_atom": 41}, "notes_on_the_results": {"notes": ["DFT reaches this structure both by itself and after a learned potential has taken the relaxation's first steps. No distortion of lower symmetry was looked for, except any that an order of spins or orbitals brings, so the crystal may be unstable against one.", "Another state ties with parallel spins, which are shown by convention.", "The crystal's relaxation moved far from the starting structure.", "Through its 3 O, Li shares an edge with 1 V, and corners with 1 V and 3 P. Through its 6 O, V1 shares edges with 1 Li and 1 V, and corners with 6 P. Through its 6 O, V2 shares an edge with 1 V, and corners with 1 Li and 6 P. Through its 4 O, each P shares corners with 0 to 2 Li, 4 V and 0 to 1 P (P–O–P 130 to 134°).", "No other structure of this formula was found to lie lower.", "The magnetic order is undecided, since the lowest states are too close to rank with confidence.", "The gap depends on the order: in r²SCAN+U and on the same k-points, another state, with opposed spins and no net moment, has a gap that is 0.17 eV wider.", "Occupations of the d shells' natural orbitals, out of 1 for each spin, with U = 1 eV on V: V1, majority 0.99 × 2, 0.24, 0.20, 0.15 and minority 0.20, 0.18, 0.10, 0.07, 0.05; V2, majority 0.99 × 2, 0.25, 0.18, 0.16 and minority 0.21, 0.16, 0.11, 0.07, 0.05.", "The electrons with a U may settle in several states, and this is the lowest that a search found in this cell.", "The band gap is direct, at the zone-boundary point k = (1, 0, 0). Both edges of the gap belong to the majority spin. The valence bands are as high at a point near k = (0, 0.64, 0), to within 0.01 eV. Here k is in the reciprocal axes of the conventional cell."]}, "run_times": {"relaxation_and_ground_state": ["The learned potential PET-OMat, first guess at the structure, which DFT may not use (34 atoms): 22 s on 4 vCPUs (AMD EPYC).", "r²SCAN+U single point, 29 runs (spin-polarised): from 11 s (34 atoms, 30 k-points) to 3.5 min (68 atoms, 72 k-points) on 16 vCPUs, summing to 25 min.", "r²SCAN+U single point, 4 runs (34 atoms, 18 k-points, light settings): from 35 s to 62 s (spin-polarised) on 4 vCPUs (Intel Xeon), summing to 3.4 min.", "r²SCAN+U search for the lowest filling of the orbitals, 3 runs (34 atoms, 9 k-points, spin-polarised, light settings): 51 s to 6.1 min each on 4 vCPUs (Intel Xeon), summing to 9.2 min.", "r²SCAN+U relaxation, 2 runs (34 atoms, spin-polarised): 59 s (18 k-points, 8 steps) and 2.3 min (30 k-points, 16 steps) on 16 vCPUs (Intel Xeon).", "r²SCAN+U single point with band energies, 2 runs (34 atoms, 144 k-points, spin-polarised): 50 s (bands at 62 k-points) and 1.7 min (bands at 20 k-points) on 16 vCPUs.", "Together these used 9.0 vCPU-hours."]}}